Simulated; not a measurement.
{"formula": "Na6ZnO4", "space_group": "P6_3mc", "property": "relaxed structure and formation energy", "method": {"name": "r²SCAN", "program": "dft", "known_error": "On oxides and halides in our tests, it missed measured formation enthalpies by 0.07 eV per atom and volumes by 1% on average. Its competing phases and elements may have used any of our builds. Put on one zero, their energies agreed within 0.13 meV per atom in nine of ten, but about one magnetic run in fifty ended in another state."}, "notes": ["A learned potential took the relaxation's first steps, and DFT finished it. No distortion of lower symmetry was looked for, except any that an order of spins or orbitals brings, so the crystal may be unstable against one.", "The hull is built from a list of measured and predicted phases of these elements, in the same method. Most of those were relaxed by a learned potential and then loosely by DFT, which in a few left the potential's cell as it was.", "A label such as Na1 counts that element's sites, in the structure's order.", "The formation energy is relative to bcc Na, hcp Zn and O₂ molecules.", "The relaxed crystal is itself among the listed phases, one from the Materials Project.", "The gap of an oxide of Zn, Cd, In or tetravalent Sn in r²SCAN is often half the real one."], "values": {"formation_energy_eV_per_atom": -1.461, "energy_above_hull_meV_per_atom": 0, "cohesive_energy_eV_per_atom": 3.22, "band_gap_eV": 2.21, "gap_is_direct": true, "least_direct_gap_eV": 2.21, "density_g_per_cm3": 3.11, "volume_Å3_per_atom": 12.96, "magnetic_order": "none", "dimensions_of_bonding": 3, "is_polar": true, "nearest_neighbours_Å": {"Zn–O": 1.97, "Na–O": 2.31}, "neighbours": {"Na1": "4 O (2 at 2.31, 1 at 2.35 and 1 at 2.51 Å) [NaO₄, with angles of 83, 103, 110 and 135°]", "Na2": "5 O (1 at 2.32, 2 at 2.42 and 2 at 2.69 Å) [1 more O at 2.96 Å]", "Zn": "4 O (1 at 1.97 and 3 at 2.00 Å) [ZnO₄ tetrahedron]", "O1": "1 Zn at 1.97 Å and 6 Na (3 at 2.32 and 3 at 2.51 Å)", "O2": "1 Zn at 2.00 Å and 7 Na at 2.31 to 2.69 Å"}, "shortest_distances_of_other_pairs_Å": {"Na–Zn": 2.72, "Na–Na": 2.75}, "lowest_mixture_of_other_formulas": [{"formula": "Na14Zn2O9", "space_group": "P-3", "share_of_atoms": 0.884, "formation_energy_eV_per_atom": -1.445, "structure_is_by_analogy": true}, {"formula": "Na10Zn4O9", "space_group": "C2", "share_of_atoms": 0.116, "formation_energy_eV_per_atom": -1.524, "structure_is_from": "the Materials Project"}], "energy_above_that_mixture_meV_per_atom": -7}, "structure": {"cell": {"a": 7.524, "c": 5.813}, "sites": [["Na", "6c", 0.1423, 0.8577, 0], ["Na", "6c", 0.4636, 0.5364, 0.3312], ["Zn", "2b", "1/3", "2/3", 0.7222], ["O", "2b", "1/3", "2/3", 0.0605], ["O", "6c", 0.1887, 0.8113, 0.6095]], "relaxed_in": "r²SCAN", "before_relaxation": {"source": "a calculated one from the Materials Project", "space_group": "P6_3mc", "cell": {"a": 7.51, "c": 5.807}, "sites": [["Na", "6c", 0.1423, 0.8577, 0], ["Na", "6c", 0.4632, 0.5368, 0.3324], ["Zn", "2b", "1/3", "2/3", 0.723], ["O", "2b", "1/3", "2/3", 0.0622], ["O", "6c", 0.1883, 0.8117, 0.6101]]}}, "notes_on_the_results": {"notes": ["Through its 4 O, Na1 shares edges with 4 Na and 1 Zn, and corners with 15 Na (Na–O–Na 88 to 150°) and 2 Zn. Through its 5 O, Na2 shares edges with 8 Na and 2 Zn, and corners with 13 Na (Na–O–Na 117 to 150°) and 1 Zn. Through its 4 O, Zn shares edges with 9 Na, and corners with 9 Na.", "Learned potentials relaxed some other structures of this formula and put them higher, and DFT didn't calculate them, so one may still be lower. The nearest is in space group P4_2/nmc, and is estimated to lie about 40 meV per atom higher.", "No moments survive from a start with parallel spins.", "The band gap is direct, at Γ."]}, "run_times": {"relaxation_and_ground_state": ["The learned potential PET-MAD, first guess at the structure, which DFT may not use (22 atoms): 13 s on 4 vCPUs (AMD EPYC).", "r²SCAN single point, 2 runs (22 atoms): 21 s (36 k-points, spin-polarised) and 24 s (175 k-points) on 4 vCPUs.", "r²SCAN relaxation (22 atoms, 36 k-points, 5 steps): 22 s on 4 vCPUs (AMD EPYC).", "r²SCAN single point with band energies (22 atoms, 36 k-points, bands at 40 k-points): 8 s on 16 vCPUs (AMD EPYC).", "r²SCAN single point with band energies (22 atoms, 36 k-points, bands at 3 k-points): 13 s on 4 vCPUs (AMD EPYC).", "Together these used 8.3 vCPU-minutes."]}}